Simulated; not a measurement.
{"formula": "Fe3(BO3)2", "space_group": "Pnnm", "property": "effective masses", "method": {"name": "r²SCAN+U without spin–orbit coupling or phonons, as the bare bands' conductivity masses, averaged over each edge's carriers at 300 K", "program": "The DFT code and BoltzTraP2 26.3.1"}, "notes": ["A carrier's mass is the harmonic mean over directions.", "The distance to the next band is the least at one k-point, among the states within 0.1 eV of the edge.", "The moments are held in their order, which a real crystal may have lost at 300 K. Another order, even of nearly the same energy, can halve or double a heavy mass.", "Values are capped at 50 mₑ. A heavier mass is only rough, and the interpolation's noise can make it far too light.", "These masses can depend strongly on the U, and with the same U two codes differed by a quarter in one of our tests. Real carriers in such a crystal may hop as small polarons, which are left out.", "Coordinates of k are in the reciprocal axes of the conventional cell.", "The remaining notes are on the crystal's structure and ground state.", "In our tests on oxides, the gap in r²SCAN with a U missed measured ones by 0.5 eV on average, and was about as often too wide as too narrow.", "r²SCAN+U can choose the wrong magnetic order, or give one to a crystal that really has none."], "caution": "Some of these results are doubtful; see the notes after them.", "structure": {"cell": {"a": 4.598, "b": 5.542, "c": 8.591}, "sites": [["Fe", "2a", 0, 0, 0], ["Fe", "4f", 0, 0.5, 0.189], ["B", "4g", 0.4581, 0.2582, 0], ["O", "4g", 0.2496, 0.6926, 0], ["O", "8h", 0.1953, 0.7195, 0.363]], "relaxed_in": "r²SCAN+U (U = 2.5 eV on Fe)", "starting_structure": "a calculated one from the Open Quantum Materials Database"}, "values": {"electron_mass_mₑ": 1.3, "electron_masses_by_direction_mₑ": {"along b": 0.76, "along a": 2.0, "along c": 2.0}, "electron_density_of_states_mass_mₑ": 1.2, "effective_density_of_conduction_states_at_300_K_per_cm3": 3.3e+19, "conduction_bottom_at": "Γ", "distance_to_the_next_conduction_band_of_its_spin_eV": 0.57, "hole_mass_mₑ": 13, "hole_masses_by_direction_mₑ": {"along c": 8.2, "along a": 11, "along b": "over 50"}, "hole_density_of_states_mass_mₑ": 9.3, "effective_density_of_valence_states_at_300_K_per_cm3": 7.1e+20, "valence_top_at": "zone-boundary point k = (0.5, 0.5, 0)", "distance_to_the_next_valence_band_of_its_spin_eV": 0.24}, "ground_state": {"method": "r²SCAN+U", "program": "dft", "energy_above_hull_meV_per_atom": 5, "magnetic_order": "antiferromagnetic"}, "notes_on_the_results": {"notes": ["Holes, whose edge lies at the zone-boundary point k = (0.5, 0.5, 0): 8.16 mₑ along c, 10.7 along a and 56 along b, with a harmonic mean of 12.8. Their density-of-states mass, with all bands and valleys, is 9.30 mₑ. At the edge's own wavevector, the next band of its spin lies 0.49 eV lower. Among the states within 0.1 eV of the edge, that vertical distance falls to about 0.24 eV.", "The remaining notes are on the crystal's structure and ground state.", "The lowest calculated mixture of competing phases rests on the fitted energy of Fe, with which that metal's compounds are usually off by 0.1 eV for each of its atoms, and seldom by over 0.3. Alloys and other metal-rich compounds of Fe are left out in r²SCAN+U, and one of them might lower the mixture."], "on_the_method": {"known_error": "We have no test on magnets or on bands as narrow as its holes', whose masses depend strongly on the functional and the U, and whose real carriers often hop as small polarons."}}, "run_times": {"this_property": ["r²SCAN+U single point with band energies, 5 runs (22 atoms, 180 k-points, spin-polarised): from 32 s (bands at 78 k-points) to 59 s (bands at 320 k-points) on 16 vCPUs (AMD EPYC), summing to 3.2 min.", "BoltzTraP2, band interpolation and Boltzmann transport (22 atoms, 10 bands, 496 irreducible k-points): 6 s on 4 vCPUs (AMD EPYC).", "Together these used 52 vCPU-minutes."]}}